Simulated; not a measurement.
{"formula": "SnO2", "space_group": "Pbcn", "property": "core-level shift in X-ray photoemission", "of": {"line": "O 1s", "reference": "IrO₂, in space group 136"}, "method": {"name": "r²SCAN without spin–orbit coupling, with a core electron taken out of one atom in a supercell of 48 atoms, and the valence electrons relaxed (ΔSCF). Our own script subtracts the reference crystal's result", "program": "VASP 6.6.1, with our DFT code and pydefect 0.10.1 for a charged supercell's images", "known_error": "In our tests on 16 lines of oxides with a gap, 11 shifts were 0.4 to 1.5 eV above the measured ones, by 1.1 on average, and the others, which were Ti's and those of the narrow-gap Bi₂O₂Se, were up to 0.8 below them."}, "notes": ["The hole leaves the supercell charged. The screening part includes a correction of +0.60 eV for its periodic images, with the electrons' permittivity of 4.1 to 4.3 that our DFT code gives in r²SCAN.", "Counted from the valence band's top, as the known error's measurements of such crystals are too, a shift tells as much of that top as of the atom's charge. Counted from the Fermi level, as most spectra are, the line would lie higher by up to that top's real distance from the conduction band. The top is r²SCAN's, whose error differs between kinds of state, so a small shift between two crystals with unlike tops may be the functional's.", "A positive shift is a higher binding energy than the reference's. The initial-state part is from the level's depth in the ground state, and the screening part is positive where the hole is screened less well than in the reference. Satellites, vibrations and surfaces are left out.", "The level's depth is from the crystal's own cell, and the screening part from two runs of the supercell with the same settings, with the hole and without. There the hole's atom is a species of its own, and the others may have softer PAW files.", "The reference was calculated at its measured structure.", "The remaining notes are on the crystal's structure and ground state.", "The gap of an oxide of Zn, Cd, In or tetravalent Sn in r²SCAN is often half the real one."], "structure": {"cell": {"a": 4.731, "b": 5.745, "c": 5.239}, "sites": [["Sn", "4c", 0, 0.1651, 0.25], ["O", "8d", 0.2298, 0.1077, 0.5789]], "relaxed_in": "r²SCAN", "starting_structure": "a calculated one from the Open Quantum Materials Database"}, "values": {"binding_energy_from_the_valence_band_top_eV": 528.16, "binding_energy_shift_eV": -1.84, "initial_state_part_eV": -3.49, "screening_part_eV": 1.65, "counted_from": "the valence band's top", "reference_counted_from": "the Fermi level"}, "ground_state": {"method": "r²SCAN", "program": "our DFT code", "energy_above_hull_meV_per_atom": 17, "magnetic_order": "none"}, "notes_on_the_results": {"notes": ["The remaining notes are on the crystal's structure and ground state.", "The crystal lies 17 meV per atom above another structure of this formula, one from the Materials Project in space group P4_2/mnm."]}, "run_times": {"this_property": ["Our DFT code, r²SCAN DFPT permittivity and Born charges with their ground state (12 atoms, 128 k-points, further k-points of its own for the field's response): 28 s on 16 vCPUs (AMD EPYC).", "pydefect, image-charge correction: 2 s on 4 vCPUs (AMD EPYC).", "Its runs, timed or not, include those on its reference."]}}